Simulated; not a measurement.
{"formula": "MnPd6Au", "space_group": "P4/mmm", "property": "electric field gradients and quadrupole couplings", "method": {"name": "r²SCAN", "program": "our DFT code", "known_error": "These runs use our DFT code's usual PAW data, as the ground state did."}, "notes": ["The gradients are for atoms at rest. Vzz is the tensor's principal value of largest size. A coupling is the size of eQVzz/h, for the isotope's tabulated quadrupole moment Q (Stone, IAEA, INDC(NDS)-0833, 2021). A site's number counts its element's sites in the structure's order.", "Spin–orbit coupling is left out, which can move the gradients at and beside Au. In our tests it moved some heavy elements' by next to nothing, and Bi's in Bi₂Se₃ by over half.", "The gradients are those of the magnetic state, whose order, uneven filling of the orbitals or slight distortion can give a site a gradient or an asymmetry that the structure's symmetry forbids. Where it makes a site's atoms differ, the largest is given. An NQR line leaves out the hyperfine field of that order, which would split it.", "The remaining notes are on the crystal's structure and ground state.", "r²SCAN can give a metal moments that are too large, or that the real one lacks, and can choose the wrong order."], "caution": "Some of these results are doubtful; see the notes after them.", "structure": {"cell": {"a": 3.922, "c": 7.91}, "sites": [["Mn", "1a", 0, 0, 0], ["Pd", "1c", 0.5, 0.5, 0], ["Pd", "1d", 0.5, 0.5, 0.5], ["Pd", "4i", 0, 0.5, 0.2429], ["Au", "1b", 0, 0, 0.5]], "relaxed_in": "r²SCAN", "starting_structure": "a calculated one from the Alexandria database"}, "values": {"sites": {"Mn": {"Vzz_1e21_V_per_m2": -0.43, "asymmetry": 0.0, "isotope": "55Mn", "quadrupole_coupling_size_MHz": 3.4, "highest_NQR_line_MHz": 1.02}, "Pd1": {"Vzz_1e21_V_per_m2": -1.02, "asymmetry": 0.0, "isotope": "105Pd", "quadrupole_coupling_size_MHz": 16.4, "highest_NQR_line_MHz": 4.91}, "Pd2": {"Vzz_1e21_V_per_m2": 2.8, "asymmetry": 0.0, "isotope": "105Pd", "quadrupole_coupling_size_MHz": 44.7, "highest_NQR_line_MHz": 13.4}, "Pd3": {"Vzz_1e21_V_per_m2": null}, "Au": {"Vzz_1e21_V_per_m2": 1.4, "asymmetry": 0.0, "Vzz_axis": "along c", "isotope": "197Au", "quadrupole_coupling_size_MHz": 18.5, "highest_NQR_line_MHz": 9.26}}}, "ground_state": {"method": "r²SCAN", "program": "our DFT code", "energy_above_hull_meV_per_atom": 4, "magnetic_order": "antiferromagnetic"}, "notes_on_the_results": {"notes": ["In 10²¹ V/m², Vzz comes out as −0.38 (asymmetry 0.24) at Pd3. That isn't given as a value, since it changes much with the k-points.", "At Au, a coarser mesh of k-points changes the gradient by 23%.", "By Löwdin's projections in our DFT code, Au's d orbitals hold 9.71 electrons, and dxy + dx²−y² − (dxz + dyz)/2 − dz² is −0.01, with z along the axis of Vzz. These counts move charge from anions to cations, so they compare only between sites with like neighbours, and to about 0.03 electron. A positive imbalance makes Vzz more positive, but uneven p orbitals, which aren't counted, often outweigh it.", "The gradient at Pd1 and Pd2 is what is left of large parts that cancel. In our repeats of gradients over 0.3 × 10²¹ V/m² that passed our other checks, our DFT code's and VASP's sizes differed by over a quarter at 3 of 36 sites of Pd.", "The gradient at Au is less sure than the known error says. Those of linear gold(I) were 11 to 38% too small, and those of square-planar gold(III) up to 1.9 mm/s off, most of all where the measured one is near zero.", "At Mn, Pd1 and Pd2, a coarser mesh of k-points may change the gradient by up to a quarter, or by 0.04 × 10²¹ V/m² where it is small."]}, "run_times": {"this_property": ["Our DFT code, r²SCAN single point with electric field gradients (16 atoms, 768 k-points, spin-polarised): 68 s on 16 vCPUs (Intel Xeon).", "Our DFT code, r²SCAN single point with electric field gradients on a coarser k-mesh as a check (16 atoms, 392 k-points, spin-polarised): 1.9 min on 4 vCPUs (Intel Xeon).", "Our DFT code, r²SCAN single point (16 atoms, 392 k-points, spin-polarised): 38 s on 16 vCPUs (AMD EPYC).", "Together these used 36 vCPU-minutes."]}}